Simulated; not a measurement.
{"formula": "TiCo4Zn", "space_group": "F-43m", "property": "optical response and colour of a metal", "method": {"name": "r²SCAN", "program": "dft", "known_error": "In our tests on 21 metals, its reflectance near 633 nm missed the measured one by 4 percentage points in the median, but by 19 to 28 in copper, TiN and AuAl₂, and in an earlier test by 38 in VN."}, "notes": ["The spectrum is that of independent particles, without local fields or spin–orbit coupling. The free electrons' damping isn't calculated, but taken as 0.1 eV. The transitions between bands are smeared by 0.1 eV, and their lifetimes, which would smooth peaks and dips, are left out.", "A reflectance is a flat surface's at normal incidence, and the colour is that of its mirror reflection in daylight. They and ε are means over polarisations. The film is free-standing and has that mean ε, and the sunlight is AM1.5G. The sphere is far smaller than the wavelength, and a value for a range is a mean over photon energy. The dip is the lowest clear local minimum from 390 to 750 nm, and its place is only rough.", "These are the figures of the magnetic order that is given, and can change much with that order. The plasma energy and colour can be far off if the moments are false.", "The lowest plasmon is taken as the first energy at which ε₁ rises through zero with an ε₂ under 2, or under 5 if that zero is sharp. The strongest peak of energy loss can lie far higher. Over 8 eV ε₁ often grazes zero, so the plasmon can be many eV wide, and another zero could have counted. Its energy hasn't been tested against measurement.", "The remaining notes are on the crystal's structure and ground state.", "r²SCAN puts the magnetic metals Cr, Fe and Co too low in energy beside many of their compounds, so one that has been made can seem unstable, most of all where that element is among its competing phases.", "r²SCAN can give a metal moments that are too large, or that the real one lacks, and can choose the wrong order."], "values": {"unscreened_plasma_energy_of_free_electrons_eV": 3.98, "lowest_plasmon_eV": 13.64, "interband_onset_eV": null, "reflectance_percent": {"450 nm": 59, "550 nm": 61, "633 nm": 61, "650 nm": 62}, "permittivity_at_633_nm": {"ε1": -5.0, "ε2": 25}, "dip_in_reflectance": {"wavelength_nm": 490, "reflectance_percent": 54}, "interband_ε2": {"0.5 eV": 95, "0.75 eV": 77, "1 eV": 45, "1.25 eV": 40, "1.5 eV": 33, "2 eV": 25, "3 eV": 17, "5 eV": 7.8}, "plasmonic_quality_−ε1/ε2_at_633_nm": 0.2, "colour_CIELAB": {"L*": 82, "a*": 2, "b*": 2, "C*": 3}, "sunlight_absorbed_by_an_opaque_piece_percent": 36, "daylight_through_a_10_nm_film_percent": 20, "absorption_of_a_small_sphere_in_water_um2_per_um3": {"400 to 700 nm": 13, "700 to 1350 nm": 3.8}, "mean_interband_ε2_from_800_to_2500_nm": 56}, "structure": {"cell": {"a": 6.644}, "sites": [["Ti", "4a", 0, 0, 0], ["Co", "16e", 0.6252, 0.6252, 0.6252], ["Zn", "4c", 0.25, 0.25, 0.25]], "relaxed_in": "r²SCAN", "starting_structure": "a calculated one from the Alexandria database"}, "ground_state": {"method": "r²SCAN", "program": "dft", "energy_above_hull_meV_per_atom": 66, "magnetic_order": "ferrimagnetic"}, "notes_on_the_results": {"notes": ["With the transitions between bands, the lowest plasmon lies at 13.64 eV, where the mean ε₁ rises through zero and ε₂, with the free electrons' part, is 1.5.", "Up to 8 eV, the mean ε₂ of the transitions between bands has a local peak of 5.7 at 6.4 eV. It is already over 1 at 0.3 eV, the lowest energy that is looked at, so no onset is given. A clear window, in which it stays under 1 just above the plasmon, is looked for only where the plasmon lies under 5 eV.", "The absorption of a small sphere of it in water has no strong, clear peak between 0.5 and 5 eV, but rises to 69 μm² per μm³ by 5 eV. The sphere's plasmon needs ε₁ near −3.5 and a small ε₂."]}, "run_times": {"this_property": ["r²SCAN single point with independent-particle optics (6 atoms, 11×11×11 k-mesh, 100 bands, k·p interpolation between the k-points, spin-polarised): 81 s on 4 vCPUs (Intel Xeon)."]}}